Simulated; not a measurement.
{"formula": "BaSiTeO6", "space_group": "P312", "property": "Pockels effect", "method": {"name": "r²SCAN perturbation theory for χ⁽²⁾, the Raman tensors, the Born charges and the vibrations at Γ, in a clamped cell at 0 K and at low optical frequency", "program": "The DFT code, with our own scripts for combining those by Veithen, Gonze and Ghosez's formula", "known_error": "In our tests on ten bulk crystals with gaps over 1.5 eV in r²SCAN, a main entry was typically 16% from the measured one and 0.6 to 1.3 times it, but three or four times off against films of AlN and GaN, and other entries were rougher."}, "notes": ["r is in Voigt's notation, with x along a and z along c. Symmetry gives the entries that aren't listed, and all change sign in the inverted crystal.", "Each largest value is over all polarisations of the light and directions of the field. The field's sense, which isn't given, is the one that makes r positive, and its parts' signs follow that.", "A field E changes the refractive index n by −n³rE/2.", "The values leave out spin–orbit coupling.", "The remaining notes are on the crystal's structure and ground state.", "The gap in r²SCAN is typically 20 to 30% too narrow, by our tests."], "structure": {"cell": {"a": 4.98, "c": 5.849}, "sites": [["Ba", "1a", 0, 0, 0], ["Si", "1d", "1/3", "2/3", 0.5], ["Te", "1f", "2/3", "1/3", 0.5], ["O", "6l", 0.0185, 0.3964, 0.6794]], "relaxed_in": "r²SCAN", "starting_structure": "a calculated one, made by putting other elements into a structure from the Materials Project or the Crystallography Open Database and relaxing it with the learned potential PET-OMat"}, "values": {"largest_r_pm_per_V": 1.48, "largest_n3r_pm_per_V": 8.79, "largest_n3r_over_the_permittivity_along_the_field_pm_per_V": 0.86, "of_the_largest_r": {"light_polarised": "at θ = 82° from z and φ = 0° from x", "field": "at θ = 90° from z and φ = 90° from x", "electrons_part_pm_per_V": 1.05, "ions_part_pm_per_V": 0.43, "clamped_permittivity_along_the_field": 10.2, "vibrations_that_give_most": [{"frequency_cm-1": 559, "part_pm_per_V": -0.5, "kinetic_energy": "61% on O and 38% on Si"}, {"frequency_cm-1": 344, "part_pm_per_V": 0.34, "kinetic_energy": "80% on O and 20% on Te"}, {"frequency_cm-1": 95, "part_pm_per_V": 0.3, "kinetic_energy": "64% on Ba, 18% on Te and 15% on O"}]}, "r_pm_per_V": {"r22": 1.45, "r41": 0.2}, "electrons_parts_pm_per_V": {"r22": 1.07, "r41": 0.0}, "ions_parts_pm_per_V": {"r22": 0.39, "r41": 0.2}, "refractive_indices_for_light_polarised": {"across c": 1.812, "along c": 1.717}}, "ground_state": {"method": "r²SCAN", "program": "dft", "energy_above_hull_meV_per_atom": 18, "magnetic_order": "none"}, "notes_on_the_results": {"notes": ["The electrons' response keeps r²SCAN's own gap, which is about 4.2 eV on its k-mesh, though a mesh can miss the band edges. The cell is clamped, as above its acoustic resonances, so the part that a piezoelectric strain adds is left out.", "The product n³r is largest for about the same light and field as r.", "The ratio of n³r to the clamped permittivity along the field is largest for about the same light and field as r."]}, "run_times": {"this_property": ["r²SCAN DFPT Raman tensors and χ⁽²⁾ with their ground state (9 atoms, 48 k-points, 4×4×4 k-mesh for the density and further k-points of its own for the field's response): 24 s on 16 vCPUs (Intel Xeon 6975P-C).", "r²SCAN DFPT Γ-point phonons, permittivity and Born charges with their ground state (9 atoms, 81 k-points, further k-points of its own for the field's response): 16 s on 16 vCPUs (AMD EPYC).", "Together these used 11 vCPU-minutes."]}}